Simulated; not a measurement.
{"formula": "TlMo6S8", "space_group": "R-3", "property": "plasma frequency and Fermi velocity", "method": {"name": "r²SCAN", "program": "The DFT code and BoltzTraP2 26.3.1", "known_error": "In our tests on 28 metals, its plasma frequencies missed the measured ones by 13% in the median and were mostly too high, most of all in the magnets Fe and FeSn, at 1.7 and 2.6 times the measured."}, "notes": ["BoltzTraP2 interpolated the bands from 926 irreducible k-points. The sums over the Fermi surface are at 300 K, without spin–orbit coupling. The plasma frequency is Drude's, unscreened. All electrons are taken to have one mean free path λ, which isn't calculated. Correlations that make electrons heavier are left out."], "structure": {"cell": {"a": 9.325, "c": 11.71}, "sites": [["Tl", "3a", 0, 0, 0], ["Mo", "18f", 0.0084, 0.1684, 0.4041], ["S", "6c", 0, 0, 0.2483], ["S", "18f", 0.018, 0.3719, 0.2494]], "relaxed_in": "r²SCAN", "starting_structure": "a calculated one from the Materials Project"}, "values": {"plasma_frequency_eV": 1.4, "rms_fermi_velocity_1e5_m_per_s": 1.49, "resistivity_times_mean_free_path_1e-16_ohm_m2": 40.2, "lowest_plasma_frequency_eV": 1.37, "highest_plasma_frequency_eV": 1.41, "resistivity_times_mean_free_path_along_best_axis_1e-16_ohm_m2": 39.0, "resistivity_times_mean_free_path_along_worst_axis_1e-16_ohm_m2": 42.7}, "ground_state": {"method": "r²SCAN", "program": "dft", "energy_above_hull_meV_per_atom": 35, "magnetic_order": "none"}, "notes_on_the_results": {"notes": ["The plasma frequency is 1.41 eV in the ab plane and 1.37 along c, with a root mean square of 1.40. On their own k-mesh, these sums have 0.66 states per eV and atom at the Fermi level.", "The resistivity times λ is 39.0 × 10⁻¹⁶ Ω m² in the ab plane and 42.7 along c, with a harmonic mean of 40.2."]}, "run_times": {"this_property": ["r²SCAN single point with band energies, 8 runs (15 atoms, 175 k-points): from 9 s (bands at 46 k-points) to 37 s (bands at 463 k-points) on 16 vCPUs (AMD EPYC), summing to 3.4 min.", "BoltzTraP2, band interpolation and Boltzmann transport, 4 runs (15 atoms, 5 bands): from 2 s (46 irreducible k-points) to 4 s (926 irreducible k-points) on 4 vCPUs (AMD EPYC), summing to 10 s.", "Together these used 54 vCPU-minutes."]}}